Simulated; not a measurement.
{"formula": "BaPdZnSn2", "space_group": "P4/nmm", "property": "Bader charges", "method": {"name": "r²SCAN, with Bader's analysis of the density", "program": "our DFT code", "known_error": "In our tests on over 100 crystals, our DFT code's and VASP's mean charges of an element differed by 0.01 e in the median, and by about 0.3 e at most, in perchlorates, where our DFT code's match a calculation with all the electrons."}, "notes": ["Sites are numbered by element in the order of the structure's list, and are given only where an element's atoms differ by 0.05 e or more.", "A Bader charge is not an oxidation state: in a salt it's usually smaller, and in an alloy it also counts how the atoms share the space.", "Our own script averages the atoms' charges, and gives any maximum of the density on a bond between two like atoms of a non-metal or metalloid to those atoms.", "Electrons between the atoms, as in an electride, count as an atom's unless the density has a maximum there.", "The values leave out spin–orbit coupling."], "values": {"mean_charges_e": {"Ba": 1.26, "Pd": -0.91, "Zn": -0.09, "Sn": -0.13}, "charges_of_unlike_sites_e": {"Sn1": 0.2, "Sn2": -0.47}, "mean_basin_volumes_Å3": {"Ba": 26.8, "Pd": 24.3, "Zn": 19.9, "Sn": 27.0}}, "structure": {"origin_choice": 2, "cell": {"a": 4.718, "c": 11.216}, "sites": [["Ba", "2c", 0.25, 0.25, 0.2463], ["Pd", "2c", 0.25, 0.25, 0.6224], ["Zn", "2a", 0.75, 0.25, 0], ["Sn", "2b", 0.75, 0.25, 0.5], ["Sn", "2c", 0.25, 0.25, 0.8646]], "relaxed_in": "r²SCAN", "starting_structure": "a calculated one from the Open Quantum Materials Database"}, "ground_state": {"method": "r²SCAN", "program": "our DFT code", "energy_above_hull_meV_per_atom": 31, "magnetic_order": "none"}, "run_times": {"this_property": ["Our DFT code, r²SCAN single point with Bader charges (10 atoms, 384 k-points): 33 s on 4 vCPUs (AMD EPYC)."]}}